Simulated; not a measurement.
{"property": "core-level binding energies and their shifts (XPS)", "surface": "bare W(110)", "species": "AlMe2Cl (chlorodimethylaluminium), after a reaction on the surface. It is split into C2H6Al (bonded to the surface's W) and Cl (bonded to the surface's W). Within the adsorbate 1 Al–Cl bond opened.", "structure_from": "r²SCAN+rVV10 in our DFT code relaxed it, after a search with a learned potential. That search was for the whole adsorbate and met this product on the way, so other products may lie lower, and the barrier to it wasn't calculated. In that functional it lies at -2.80 eV from the clean slab and the free adsorbate.", "series": ["Core levels of the products of the adsorption of the methylaluminium chlorides on bare W(110), changing the number of Cl", "Core levels of the products of the adsorption of compounds of Al on bare W(110), changing the ligands", "Core levels of the products of the adsorption of AlMe2Cl on the close-packed faces of bare metals, changing the metal", "Core levels of the products of the adsorption of AlMe2Cl on the metals, nitrides and oxides that meet in selective deposition, changing the surface"], "slab": "The slab was cut from the bulk crystal, with 4 atomic layers. The lowest 2 are held at the bulk's places. Here its cell has 64 W, Al, 2 C, 6 H and Cl in all, on 1.13 nm², which makes 0.88 of the added species per nm².", "definition": "A binding energy is the energy that takes one electron out of that atom's core shell, with the other electrons relaxed and the nuclei held, as in the main line of an X-ray photoelectron spectrum (XPS). It counts from the Fermi level. For a shift from a gas, the clean face's work function is added. A shift is this line less the other, so that a positive one is a higher binding energy. Its initial-state part is the change in the depth of the shell's Kohn–Sham level without a hole, and its final-state part is the rest, which is negative where the hole is better screened. Satellites, multiplets and vibrations are left out.", "method": "Plane-wave PAW DFT in VASP 6.6.1, in r²SCAN, RPBE and PBEsol, all on that one structure, with a cutoff of 450 eV, real-space projectors, Gaussian smearing of 0.15 eV, a Γ-centred 3×3 mesh, and the Coulomb kernel cut off across the vacuum. The PAW files are W_sv_GW, Al_GW, C, H and Cl_GW. Each energy is the difference of two self-consistent total energies, with and without the hole (ΔSCF). The hole is spherical and has no spin, and the rest of the core is frozen. The runs have no spin. The electron goes to the Fermi level. Our own classical correction, for a charge and its mirror image with the calculated dipole, takes out the repulsion of the hole's periodic images. Charges are Bader's, from critic2, and count the hole's own. They're only a rough guide to a shift, since a hole makes its atom's basin swell, and the border between two atoms of one element moves easily. So a species' gain of Bader electrons overstates what the hole draws from the slab, most of all where its atom is bonded to the surface. A bond here is a distance within about 0.4 Å of the sum of two covalent radii. For H that is 0.3 Å, so a line's fragment may be named without an H that bridges to the surface.", "scale": "The calculation gives only differences, so each functional is made to match one measured line of each element, which no shift depends on: Al 2p3/2 at 72.7 eV from the Fermi level in aluminium (as given by Preobrajenski et al., 2021); Cl 2p3/2 at 207.39 eV in HCl gas (as given by Beach, 1985); C 1s at 290.84 eV in CH4 gas (as given by Wang and Chong, 2025); W 4f7/2 at 31.4 eV from the Fermi level in tungsten (as given by the X-Ray Data Booklet).", "known_errors": "Our lab check was on faces of metals, clean and with atoms or small molecules. r²SCAN missed 19 measured shifts of the substrate's own top atoms by 0.07 eV on average, or 20% of their mean size (RPBE by 0.06 eV and PBEsol by 0.06 eV), and by 0.1 at most, and had the right sign in 15 of the 15 of 0.2 eV or more. It missed 34 binding energies by 0.20 eV on average, or 0.05% (RPBE by 0.26 eV and PBEsol by 0.27 eV), and by 0.7 at most. In a change of those from one species or surface to another it missed by 0.29 eV, or 23% of the changes' mean size. That met our own marks. It had no case like this one, with such a species on this sort of substrate, so these values' errors may be larger. The scale of Al is set in a metallic crystal, and carries over to other materials less well. On such scales r²SCAN's binding energies of gases were off from measurements by -0.1 to +0.1 eV for Sn, -1.2 to -0.3 eV for Ti, -1.1 to -0.3 eV for Cr, +0.3 to +0.4 eV for Fe and +0.2 to +0.9 eV for Co (at most 0.3%), and no other element was tested. A distance between such a line and another element's has that error too, and shifts between like compounds should be surer. On the molecules by which we chose the PAW files, r²SCAN's shifts differed on average from those of all-electron PySCF, whose whole core relaxes, by 0.15 eV for Al (6%; 6 molecules; 0.09 eV in the final-state part alone), 0.09 eV for Cl (3%; 7 molecules; 0.03 eV in the final-state part alone), 0.05 eV for C (1%; 10 molecules; 0.03 eV in the final-state part alone) and 0.07 eV for W (1%; 4 molecules; 0.03 eV in the final-state part alone). In tests on Al, Cu or Ru, a line moved by 0.02 eV on average and 0.07 at most with the holes twice as far apart, at the same coverage (6 holes, in PBEsol); by 0.01 eV on average and 0.02 at most with a finer k-mesh (6 holes, in PBEsol); by 0.04 eV on average and 0.14 at most with a cutoff of 600 eV and exact projectors (6 holes, in r²SCAN). At the top of a tall species the holes' distance moved one by 0.11 eV. No thicker slab of a metal was tested. No shift of a surface species from a free molecule was checked against measurements, and such a one also has the error of the face's vacuum level. The lines are for this coverage, and include the field of the species in the other cells. In three PBEsol tests outside metals, a quarter of the coverage moved a line by 0.14 to 0.37 eV, or 14 to 27% of the species' change to the vacuum level. A line also depends on its structure: bonds 0.02 Å shorter moved one molecule's Hf 4f by 0.22 eV.", "substrate": {"about": "Its own lines are of a hole in a supercell of 64 atoms of the bulk crystal, at the slab's calculated lattice. The scales' crystals have lattices of their own, so even a pure metal's line can differ a little from the one that sets its scale.", "binding_energy_eV": {"W 4f7/2": {"r²SCAN": 31.39, "RPBE": 31.39, "PBEsol": 31.39}}, "clean_face's_work_function_eV": {"r²SCAN": 4.92, "RPBE": 4.68, "PBEsol": 4.92}, "work_function_with_the_species_in_r²SCAN_eV": 4.49}, "lines": [{"line": "Al 2p3/2", "atom": "Al1", "which_is": "Al in C2H6Al, bonded to 2 C, and to 4 W of the surface", "atoms_like_it_with_itself": 1, "bond_lengths_ang": {"C": [1.96, 2.06], "surface W": [2.66, 2.67, 2.93, 3.2]}, "height_over_the_clean_face's_outermost_heavy_atom_ang": 2.2, "binding_energy_eV": {"r²SCAN": 72.23, "RPBE": 72.31, "PBEsol": 72.31}, "shifts": [{"from": "free AlMe2Cl's Al bonded to 2 C and Cl", "eV": {"r²SCAN": -3.3, "RPBE": -3.34, "PBEsol": -3.14}, "initial-state_part_in_r²SCAN_eV": -0.02, "final-state_part_in_r²SCAN_eV": -3.28}], "in_r²SCAN": {"bader_charge_without_and_with_the_hole_e": [1.8, 0.86], "species'_gain_of_bader_electrons_with_the_hole": 1.66, "correction_for_the_hole's_images_already_included_eV": -0.01}}, {"line": "Cl 2p3/2", "atom": "Cl2", "which_is": "Cl, bonded to 3 W of the surface", "atoms_like_it_with_itself": 1, "bond_lengths_ang": {"surface W": [2.5, 2.56, 2.57]}, "height_over_the_clean_face's_outermost_heavy_atom_ang": 1.9, "binding_energy_eV": {"r²SCAN": 199.65, "RPBE": 199.7, "PBEsol": 199.73}, "shifts": [{"from": "free AlMe2Cl's Cl bonded to Al", "eV": {"r²SCAN": -0.78, "RPBE": -0.91, "PBEsol": -0.72}, "initial-state_part_in_r²SCAN_eV": 2.64, "final-state_part_in_r²SCAN_eV": -3.42}], "in_r²SCAN": {"bader_charge_without_and_with_the_hole_e": [-0.65, -0.14], "species'_gain_of_bader_electrons_with_the_hole": 0.54, "correction_for_the_hole's_images_already_included_eV": 0.0}}, {"line": "C 1s", "atom": "C3", "which_is": "C in C2H6Al, bonded to 3 H and Al, and to W of the surface", "atoms_like_it_with_itself": 1, "bond_lengths_ang": {"H": [1.1, 1.1, 1.1], "Al": [2.06], "surface W": [2.51]}, "height_over_the_clean_face's_outermost_heavy_atom_ang": 2.6, "binding_energy_eV": {"r²SCAN": 283.37, "RPBE": 283.46, "PBEsol": 283.5}, "shifts": [{"from": "free AlMe2Cl's C bonded to 3 H and Al", "eV": {"r²SCAN": -1.62, "RPBE": -1.75, "PBEsol": -1.58}, "initial-state_part_in_r²SCAN_eV": 1.34, "final-state_part_in_r²SCAN_eV": -2.96}], "in_r²SCAN": {"bader_charge_without_and_with_the_hole_e": [-0.74, -1.4], "species'_gain_of_bader_electrons_with_the_hole": 0.67, "correction_for_the_hole's_images_already_included_eV": -0.02}}, {"line": "C 1s", "atom": "C4", "which_is": "C in C2H6Al, bonded to 3 H and Al", "atoms_like_it_with_itself": 1, "bond_lengths_ang": {"H": [1.09, 1.09, 1.09], "Al": [1.96]}, "height_over_the_clean_face's_outermost_heavy_atom_ang": 3.9, "binding_energy_eV": {"r²SCAN": 283.2, "RPBE": 283.32, "PBEsol": 283.33}, "shifts": [{"from": "free AlMe2Cl's C bonded to 3 H and Al", "eV": {"r²SCAN": -1.79, "RPBE": -1.88, "PBEsol": -1.75}, "initial-state_part_in_r²SCAN_eV": 0.32, "final-state_part_in_r²SCAN_eV": -2.11}], "in_r²SCAN": {"bader_charge_without_and_with_the_hole_e": [-0.78, -1.35], "species'_gain_of_bader_electrons_with_the_hole": 0.74, "correction_for_the_hole's_images_already_included_eV": -0.14}}, {"line": "W 4f7/2", "atom": "W5", "which_is": "surface W bonded to 10 W, and to Cl and Al of the species", "atoms_like_it_with_itself": 1, "bond_lengths_ang": {"W": "2.69 to 3.20", "species Cl": [2.5], "species Al": [2.93]}, "height_over_the_clean_face's_outermost_heavy_atom_ang": 0.1, "binding_energy_eV": {"r²SCAN": 31.24, "RPBE": 31.26, "PBEsol": 31.27}, "shifts": [{"from": "the substrate's own line", "eV": {"r²SCAN": -0.15, "RPBE": -0.13, "PBEsol": -0.12}, "initial-state_part_in_r²SCAN_eV": 0.01, "final-state_part_in_r²SCAN_eV": -0.16}], "in_r²SCAN": {"bader_charge_without_and_with_the_hole_e": [0.07, -0.55], "correction_for_the_hole's_images_already_included_eV": 0.0}}, {"line": "W 4f7/2", "atom": "W6", "which_is": "surface W bonded to 10 W, and to C and Al of the species", "atoms_like_it_with_itself": 1, "bond_lengths_ang": {"W": "2.69 to 3.25", "species C": [2.51], "species Al": [2.66]}, "height_over_the_clean_face's_outermost_heavy_atom_ang": 0.1, "binding_energy_eV": {"r²SCAN": 31.25, "RPBE": 31.26, "PBEsol": 31.27}, "shifts": [{"from": "the substrate's own line", "eV": {"r²SCAN": -0.14, "RPBE": -0.13, "PBEsol": -0.12}, "initial-state_part_in_r²SCAN_eV": 0.03, "final-state_part_in_r²SCAN_eV": -0.17}], "in_r²SCAN": {"bader_charge_without_and_with_the_hole_e": [0.07, -0.56], "correction_for_the_hole's_images_already_included_eV": 0.0}}, {"line": "W 4f7/2", "atom": "W7", "which_is": "surface W bonded to 10 W, and to Cl of the species", "atoms_like_it_with_itself": 2, "bond_lengths_ang": {"W": "2.68 to 3.19", "species Cl": [2.56]}, "height_over_the_clean_face's_outermost_heavy_atom_ang": 0.0, "binding_energy_eV": {"r²SCAN": 31.25, "RPBE": 31.25, "PBEsol": 31.26}, "shifts": [{"from": "the substrate's own line", "eV": {"r²SCAN": -0.14, "RPBE": -0.14, "PBEsol": -0.13}, "initial-state_part_in_r²SCAN_eV": 0.08, "final-state_part_in_r²SCAN_eV": -0.22}], "in_r²SCAN": {"bader_charge_without_and_with_the_hole_e": [0.09, -0.46], "correction_for_the_hole's_images_already_included_eV": 0.0}}, {"line": "W 4f7/2", "atom": "W8", "which_is": "surface W bonded to 10 W, and to Al of the species", "atoms_like_it_with_itself": 2, "bond_lengths_ang": {"W": "2.67 to 3.25", "species Al": [2.67]}, "height_over_the_clean_face's_outermost_heavy_atom_ang": 0.0, "binding_energy_eV": {"r²SCAN": 31.02, "RPBE": 31.04, "PBEsol": 31.05}, "shifts": [{"from": "the substrate's own line", "eV": {"r²SCAN": -0.37, "RPBE": -0.35, "PBEsol": -0.34}, "initial-state_part_in_r²SCAN_eV": -0.25, "final-state_part_in_r²SCAN_eV": -0.12}], "in_r²SCAN": {"bader_charge_without_and_with_the_hole_e": [-0.39, -1.01], "range_of_the_like_atoms'_initial-state_shifts_from_this_one_eV": [0.0, 0.17], "correction_for_the_hole's_images_already_included_eV": 0.0}}], "agreement_of_the_functionals": {"shifts_whose_sign_they_agree_on": 8, "shifts_whose_sign_they_disagree_on": 0, "their_mean_span": "0.10 eV, or 9% of the shifts' mean size"}, "clean_face's_top_atoms'_binding_energies_in_r²SCAN_eV": ["W bonded to 10 W, 0.0 Å deep: 31.16", "W bonded to 14 W, 2.2 Å deep: 31.40"], "structure": {"about": "In Å, with z along the outward normal. The atoms with lines are numbered, and the rest of the species and the slab's nearest atoms follow.", "cell_ang": [[10.951, 0.0, 0.0], [-3.65, 10.325, 0.0], [0.0, 0.0, 22.0]], "atoms": ["Al1 0.00 0.00 0.00", "Cl2 -2.96 2.21 -0.24", "C3 1.51 1.33 0.44", "C4 -0.70 -0.59 1.73", "W5 -1.61 1.24 -2.11", "W6 1.08 1.33 -2.04", "W7 -4.42 1.29 -2.14", "W8 -0.78 -1.33 -2.17", "H 0.96 2.00 1.11", "H 2.29 1.95 -0.01", "H 2.05 0.58 1.03", "H -1.51 -1.31 1.62", "H -1.08 0.27 2.29", "H 0.09 -1.05 2.33", "W -2.57 3.89 -2.14", "W -1.67 -2.59 -4.35", "W -7.10 1.30 -2.19", "W -3.48 2.58 -4.32", "W 0.16 0.01 -4.33", "W -2.59 0.00 -4.33", "W -0.75 2.58 -4.32", "W -5.33 0.00 -4.35", "W 0.17 3.89 -2.19", "W -3.50 -1.30 -2.18", "W 0.16 -3.89 -2.16", "W 1.96 -1.31 -2.15", "W 1.98 2.58 -4.34", "W -5.36 3.92 -2.17", "W 2.90 3.89 -2.20", "W -2.57 -3.86 -2.17", "W 1.07 -2.58 -4.33", "W -6.22 2.58 -4.33", "W -6.24 -1.28 -2.17", "W 2.88 0.01 -4.33"]}, "run_times": ["the ground state of a slab in VASP, in PBEsol and then RPBE and then r²SCAN (74 atoms): 5,104 s on 16 vCPUs (AMD EPYC).", "a core hole of a slab in VASP, in PBEsol and then RPBE and then r²SCAN, 8 runs (74 atoms): 3,098 to 9,632 s each on 16 vCPUs (AMD EPYC, Intel Xeon)."]}